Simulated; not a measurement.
{"formula": "ZrPd9Sn2", "space_group": "P4/mmm", "property": "Bader charges", "method": {"name": "r²SCAN, with Bader's analysis of the density", "program": "our DFT code", "known_error": "In our tests on over 100 crystals, our DFT code's and VASP's mean charges of an element differed by 0.01 e in the median, and by about 0.3 e at most, in perchlorates, where our DFT code's match a calculation with all the electrons."}, "notes": ["Sites are numbered by element in the order of the structure's list, and are given only where an element's atoms differ by 0.05 e or more.", "A Bader charge is not an oxidation state: in a salt it's usually smaller, and in an alloy it also counts how the atoms share the space.", "Our own script averages the atoms' charges, and gives any maximum of the density on a bond between two like atoms of a non-metal or metalloid to those atoms.", "Electrons between the atoms, as in an electride, count as an atom's unless the density has a maximum there.", "The values leave out spin–orbit coupling."], "structure": {"cell": {"a": 4.004, "c": 11.986}, "sites": [["Zr", "1a", 0, 0, 0], ["Pd", "1c", 0.5, 0.5, 0], ["Pd", "2e", 0, 0.5, 0.5], ["Pd", "2h", 0.5, 0.5, 0.3333], ["Pd", "4i", 0, 0.5, 0.1646], ["Sn", "2g", 0, 0, 0.3339]], "relaxed_in": "r²SCAN", "starting_structure": "a calculated one from the Alexandria database"}, "values": {"mean_charges_e": {"Zr": 1.83, "Pd": -0.39, "Sn": 0.85}, "charges_of_unlike_sites_e": {"Pd1": -0.55, "Pd2": -0.3, "Pd3": -0.31, "Pd4": -0.44}, "mean_basin_volumes_Å3": {"Zr": 12.3, "Pd": 16.5, "Sn": 15.7}}, "ground_state": {"method": "r²SCAN", "program": "our DFT code", "energy_above_hull_meV_per_atom": 0, "magnetic_order": "none"}, "run_times": {"this_property": ["Our DFT code, r²SCAN single point with Bader charges (12 atoms, 432 k-points): 36 s on 4 vCPUs (AMD EPYC)."]}}